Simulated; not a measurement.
{"step": "TiI2* → TiI* + I*", "face": "C49-TiSi₂(021)", "about": "Part of a network of reactions for the thermal atomic layer deposition of TiSi2 on itself. The slab was cut from the crystal at rev-vdW-DF2's lattice (a = 3.537, b = 13.585, c = 3.572 Å), and is 8.6 Å thick, with its lowest 56% of atoms held and Si outermost. In rev-vdW-DF2 it had the lowest surface energy, by only 0.1%, of 34 endings of 9 low-index faces that aren't polar, each in its smallest cell, at chemical potentials midway between those of the film's equilibria with its two neighbouring solids. In rev-vdW-DF2's tests of this slab with Cl, CO and an adatom, a finer k-mesh than the energies' moved an energy of adsorption by up to 0.010 eV (0.7%), a wider cell (where the site was the same) by 0.01 eV (0.8%), and more held layers by 0.04 eV (3.3%), where the percentages are of those energies' mean size. By rev-vdW-DF2's static energies this ending would take up more Si even at the film's Si-poor limit, so a lone fragment here binds to a face that would probably be partly covered. The solid TiSi2 of a cycle's reactions is the usual form, against which this one's static energy is -0.015 eV an atom in rev-vdW-DF2. The film is taken to be this form of the crystal, though it may grow in another, or be amorphous.", "method": "Plane-wave PAW DFT in our DFT code. rev-vdW-DF2 made the structures and vibrations, from starts that learned potentials proposed, and r²SCAN+rVV10, optB88-vdW and RPBE are single points on those structures. optB88-vdW is close kin to rev-vdW-DF2, so their agreement shows little, and RPBE has no dispersion, so it binds large fragments too weakly. A star marks what is adsorbed. Each fragment is alone in its cell on a clean face, where a film that grows is crowded and rough. Energies are electronic, with no zero-point energy unless they say so. The slab is Ti30Si60, with its lowest 50 atoms held, in a cell of 1.36 nm² by 25 Å, with a dipole correction. Its k-mesh is 2×2 shifted for structures and 3×3 for energies, which are extrapolated from a Gaussian smearing of 0.2 eV. Each energy had a search for lower electronic states. rev-vdW-DF2's also tested for a magnet, and the other methods have spin only where it found one. Wavenumbers are with the slab held still, so by the reduced mass the stretch of a bond to one of its atoms is too low, by up to about half where that atom is much the lighter. Reactants and products are each at their lowest found, and apart, from runs that aren't among those timed here. Atoms count as bonded within 1.22 times the sum of their covalent radii plus 0.1 Å, and hollows of different stacking aren't told apart.", "search": "The learned potential PET-MAD began 18 scans and 40 guesses with the bonds half made, and refined the lowest, which it also tried at 24 other places. Another learned potential climbed from 32 copies of the lowest tops. DFT tried 4 of the lowest paths, and a lower one may exist. Moves between sites and conformers are taken to be faster than the step. One calculator jumped between all these structures, which is the likely cause of any warning on its trajectory's energy.", "known_errors": ["Against 15 barriers of small molecules on Ru, Rh, Ir and NiAl, derived from measurements (three are those of functionals that match molecular beams, one of them RPBE), the mean absolute error was 0.41 eV (46% of the mean size) in rev-vdW-DF2, 0.50 (55%) in r²SCAN+rVV10, 0.35 (39%) in optB88-vdW and 0.16 (18%) in RPBE. On average rev-vdW-DF2 put the 7 from the gas 0.56 eV (77%) too low, the 5 splittings on the surface 0.29 eV (31%) too low and the 3 recombinations 0.28 eV (22%) too high. In rev-vdW-DF2, 29 differences between them of over 0.2 eV (0.87 on average) were 58% off, and 86% had the right sign. So rev-vdW-DF2 missed our pass mark (0.2 eV and 25%, with differences under 50% off and 85% right in sign). RPBE met it. Trends between faces are barely tested. No measured case had a halogen, a precursor or a large ligand, or was on Mo or a silicide.", "In all 26 whole reactions that were checked against tabulated enthalpies (of metal halides, carbonyls and RuO₄), all four methods put the way from the gaseous precursor to the film too far uphill, by a mean 1.6 to 1.9 eV a molecule (47% to 57% of the mean size). Their spread doesn't show this error, and how it's shared among the steps is unknown.", "A random 162 steps were searched again on PET-MAD alone, about three times as hard and from another seed. In rev-vdW-DF2 its top was over 0.1 eV lower (about 14% of a typical barrier) in 24, and that much higher in 11. Only 10 of the lower ones were converged saddles that lead to the products, and those were at most 0.5 eV lower.", "As a test of the program alone, VASP made r²SCAN+rVV10 single points on the same structures for 1099 steps of smaller fragments without spin. Its barriers differed from our DFT code's by a mean 0.004 eV (0.6% of their mean size), and by at most 0.03."], "outcome": "The top is a saddle that was converged on DFT's forces, with a negative curvature along its mode. DFT relaxations from its two sides gave the structures before and after it. Those could stop at 0.05 eV/Å, so either may be a shelf and no true minimum.", "top_above_the_reactants_eV": {"rev-vdW-DF2": 0.41, "r²SCAN+rVV10": 0.45, "optB88-vdW": 0.41, "RPBE": 0.45, "range": "0.04 eV, 9% of their mean size (0.04 eV without RPBE)"}, "reaction_energy_eV": {"rev-vdW-DF2": -0.17, "r²SCAN+rVV10": -0.29, "optB88-vdW": -0.18, "RPBE": -0.21, "range": "0.12 eV, 56% of their mean size (0.12 eV without RPBE)", "signs": "agree"}, "rates": {"about": "By transition-state theory, at kT/h over the highest in free energy of the top and the two sides, with no tunnelling, diffusion or count of equivalent paths. Where two fragments meet, a constant is per site, and is to be multiplied by both coverages. The adsorbate's atoms vibrate harmonically on a rigid slab, with imaginary modes and those under 50 cm⁻¹ raised to that, which understates the entropy of what is loosely bound.", "°C": [200, 300, 400], "forward": {"rev-vdW-DF2_zero_point_change_to_the_top_eV": -0.01, "rev-vdW-DF2_prefactor_over_the_top_at_300_°C_per_s": "2.1e+12", "log10_rate_constant_per_s": {"rev-vdW-DF2": [8.0, 8.7, 9.3], "r²SCAN+rVV10": [7.6, 8.4, 9.0], "optB88-vdW": [8.0, 8.8, 9.3], "RPBE": [7.5, 8.4, 9.0], "range": [0.5, 0.4, 0.3], "range_without_RPBE": [0.4, 0.4, 0.3]}}, "backward": {"rev-vdW-DF2_zero_point_change_to_the_top_eV": -0.01, "rev-vdW-DF2_prefactor_over_the_top_at_300_°C_per_s": "3.1e+12", "log10_rate_constant_per_s": {"rev-vdW-DF2": [6.4, 7.5, 8.2], "r²SCAN+rVV10": [4.7, 6.1, 7.0], "optB88-vdW": [6.4, 7.4, 8.2], "RPBE": [5.5, 6.8, 7.6], "range": [1.7, 1.4, 1.2], "range_without_RPBE": [1.7, 1.4, 1.2]}}}, "in_rev-vdW-DF2": {"apart": {"TiI2*": "Ti to 4 Si and 2 Ti; I to 1 Ti; I to 1 Si", "TiI*": "Ti to 4 Si and 2 Ti", "I*": "I to 1 Si and 1 Ti"}, "along_the_path": {"before": {"eV_against_the_top_on_the_structures_mesh": -0.01, "parting_Ti1–I3_Å": 2.84, "bonded": "Ti to 4 Si and 2 Ti; I to 1 Ti"}, "top": {"eV_against_the_top_on_the_structures_mesh": 0.0, "parting_Ti1–I3_Å": 2.97, "bonded": "Ti to 4 Si and 2 Ti; I to 1 Si and 1 Ti"}, "after": {"eV_against_the_top_on_the_structures_mesh": -0.43, "parting_Ti1–I3_Å": 3.85, "bonded": "Ti to 4 Si and 2 Ti; I to 1 Si and 2 Ti"}}, "at_the_top": {"bonds_to_the_slab_Å": {"Ti1–Si(s)": [2.54, 2.56, 2.7, 2.88], "Ti1–Ti(s)": [2.81, 2.9], "I3–Ti(s)": [2.95], "I3–Si(s)": [2.97]}, "own_bonds_Å": {"Ti1–I2": 2.64, "Ti1–I3": 2.97}, "bader_charge_e": 0.3, "bader_charges_e": {"Ti1": 1.18, "I2": -0.48, "I3": -0.4}, "work_function_eV": {"clean": 4.95, "with_it": 5.12}, "d_band_centre_of_the_bonded_atoms_when_clean_eV": 1.01, "largest_move_of_a_slab_atom_Å": 0.23, "wavenumbers_cm-1": "9i 12 42 54 91 93 169 192 276", "structure_Å": "Ti1 0.00 0.00 0.74; I2 -0.28 1.29 3.03; I3 2.56 -1.15 1.72; Si(s) -0.44 -0.40 -1.89; Ti(s) 2.15 -0.23 -1.05; Ti(s) -0.62 2.16 -1.08; Si(s) 0.31 -2.29 -0.32; Si(s) -2.35 0.20 -0.27; Si(s) 1.76 2.16 0.03; Si(s) 4.65 0.08 0.02"}}, "run_times": ["a search for a fragment's poses with the learned potential PET-MAD (93 atoms): 343 s on 16 vCPUs (AMD EPYC).", "a search for a step's saddles with the learned potential PET-MAD (93 atoms): 612 s on 16 vCPUs (AMD EPYC).", "rev-vdW-DF2 search for a saddle and its ends in our DFT code, with the learned potential PET-MAD choosing the steps, 2 runs (93 atoms): 484 to 1,186 s each on 16 vCPUs (Intel Xeon).", "rev-vdW-DF2 relaxation of a slab in our DFT code (90 atoms): 52 s on 16 vCPUs (Intel Xeon).", "rev-vdW-DF2 single point on a slab in our DFT code, with a search for lower electronic states, 3 runs (90 to 93 atoms): 31 to 309 s each on 16 vCPUs (AMD EPYC, Intel Xeon).", "r²SCAN+rVV10 single point on a slab in our DFT code, with a search for lower electronic states, 2 runs (90 to 93 atoms): 119 to 313 s each on 16 vCPUs (AMD EPYC, Intel Xeon).", "optB88-vdW single point on a slab in our DFT code, with a search for lower electronic states, 2 runs (90 to 93 atoms): 33 to 153 s each on 16 vCPUs (AMD EPYC, Intel Xeon).", "RPBE single point on a slab in our DFT code, with a search for lower electronic states, 2 runs (90 to 93 atoms): 44 to 119 s each on 16 vCPUs (AMD EPYC, Intel Xeon).", "searches for saddles and their ends with a learned potential, and not DFT (93 atoms): 18 s on one shared H100.", "rev-vdW-DF2 force constants of an adsorbate by finite differences in our DFT code (93 atoms): 516 s on 16 vCPUs (Intel Xeon)."]}